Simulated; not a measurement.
{"formula": "YbAl2", "space_group": "Fd-3m", "property": "plasma frequency and Fermi velocity", "method": {"name": "r²SCAN", "program": "The DFT code and BoltzTraP2 26.3.1", "known_error": "In our tests on 28 metals, its plasma frequencies missed the measured ones by 13% in the median and were mostly too high, most of all in the magnets Fe and FeSn, at 1.7 and 2.6 times the measured."}, "notes": ["BoltzTraP2 interpolated the bands from 165 irreducible k-points. The sums over the Fermi surface are at 300 K, without spin–orbit coupling. The plasma frequency is Drude's, unscreened. All electrons are taken to have one mean free path λ, which isn't calculated. Correlations that make electrons heavier are left out.", "The remaining notes are on the crystal's structure and ground state.", "r²SCAN binds trivalent Yb too weakly, by about 0.6 eV for each Yb atom beyond its usual error, and divalent YbCl₂ by 0.4, in our tests against measurement. It also puts Yb's filled 4f levels too high, which narrows the gap of a compound of divalent Yb or closes it."], "caution": "The crystal's structure or ground state is in some doubt; see the notes after the results.", "structure": {"origin_choice": 2, "cell": {"a": 7.826}, "sites": [["Yb", "8a", 0.125, 0.125, 0.125], ["Al", "16d", 0.5, 0.5, 0.5]], "relaxed_in": "r²SCAN", "starting_structure": "a calculated one from the Materials Project"}, "values": {"plasma_frequency_eV": 4.45, "rms_fermi_velocity_1e5_m_per_s": 4.41, "resistivity_times_mean_free_path_1e-16_ohm_m2": 11.4}, "ground_state": {"method": "r²SCAN", "program": "dft", "energy_above_hull_meV_per_atom": 0, "magnetic_order": "none"}, "notes_on_the_results": {"notes": ["The remaining notes are on the crystal's structure and ground state.", "Learned potentials relaxed some other structures of this formula and put them higher, and DFT didn't calculate them, so one may still be lower.", "Spin–orbit coupling takes the ground state's density of states at the Fermi level from 0.82 to 1.61 per eV per atom. So large a change may come from a sharp peak, and is then unreliable."]}, "run_times": {"this_property": ["r²SCAN single point with band energies, 3 runs (6 atoms, 7×7×7 k-mesh): from 6 s (bands at 35 k-points) to 10 s (bands at 165 k-points) on 4 vCPUs (AMD EPYC), summing to 23 s.", "r²SCAN single point with band energies, 2 runs (6 atoms, 7×7×7 k-mesh, bands at 320 k-points): 6 to 10 s each on 16 vCPUs (AMD EPYC).", "BoltzTraP2, band interpolation and Boltzmann transport, 3 runs (6 atoms, 17 bands): from 17 s (35 irreducible k-points) to 20 s (165 irreducible k-points) on 4 vCPUs (Intel Xeon), summing to 54 s.", "Together these used 9.4 vCPU-minutes."]}}